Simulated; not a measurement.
{"formula": "YZn11Ga", "space_group": "C2/m", "property": "relaxed structure and formation energy", "method": {"name": "r²SCAN", "program": "dft", "known_error": "On alloys and other crystals with few anions or none in our tests, it missed measured formation enthalpies by 0.05 eV per atom and volumes by 1.5% on average. Its competing phases and elements may have used any of our builds. Put on one zero, their energies agreed within 0.13 meV per atom in nine of ten, but about one magnetic run in fifty ended in another state."}, "notes": ["A learned potential took the relaxation's first steps, and DFT finished it. No distortion of lower symmetry was looked for, except any that an order of spins or orbitals brings, so the crystal may be unstable against one.", "The hull is built from a list of measured and predicted phases of these elements, in the same method. Most of those were relaxed by a learned potential and then loosely by DFT, which in a few left the potential's cell as it was.", "In our tests the cohesive energies of 22 transition metals missed by 0.4 eV per atom on average, and a compound carries its elements' errors in proportion.", "The states at the Fermi level are averaged over about 0.1 eV.", "A label such as Zn1 counts that element's sites, in the structure's order.", "The formation energy is relative to hcp Y (ferromagnetic in r²SCAN, unlike the real metal; the moments lower that metal by about 40 meV per Y atom), hcp Zn and α-Ga.", "Our list of phases has no other structure of this formula, so none was compared."], "values": {"formation_energy_eV_per_atom": -0.193, "energy_above_hull_meV_per_atom": 21, "cohesive_energy_eV_per_atom": 1.97, "band_gap_eV": 0.0, "states_at_fermi_level_per_eV_per_atom": 0.22, "unenhanced_sommerfeld_coefficient_mJ_per_K2_per_mol_of_atoms": 0.51, "density_g_per_cm3": 7.33, "volume_Å3_per_atom": 15.3, "magnetic_order": "none", "dimensions_of_bonding": 3, "is_polar": false, "nearest_neighbours_Å": {"Zn–Zn": 2.52, "Zn–Ga": 2.58, "Y–Zn": 3.11}, "neighbours": {"Y": "18 Zn at 3.11 to 3.35 Å and 2 Ga at 3.35 Å", "Zn1": "8 Zn (4 at 2.56 and 4 at 2.70 Å), 2 Ga at 2.61 Å and 2 Y at 3.35 Å [icosahedron]", "Zn2": "10 Zn at 2.54 to 2.72 Å and 2 Y at 3.35 Å [icosahedron]", "Zn3": "9 Zn at 2.54 to 2.94 Å, 1 Ga at 2.58 Å and 2 Y at 3.21 and 3.24 Å [distorted icosahedron]", "Zn4": "11 Zn at 2.52 to 3.15 Å, 1 Ga at 2.75 Å and 1 Y at 3.11 Å", "Ga": "10 Zn (4 at 2.58, 2 at 2.61 and 4 at 2.75 Å) and 2 Y at 3.35 Å [icosahedron]"}, "lowest_mixture_of_other_formulas": [{"formula": "YZn11", "space_group": "I4_1/amd", "share_of_atoms": 0.923, "formation_energy_eV_per_atom": -0.232, "structure_is_by_analogy": true}, {"formula": "Ga", "share_of_atoms": 0.077}], "energy_above_that_mixture_meV_per_atom": 21}, "structure": {"cell": {"a": 5.214, "b": 12.365, "c": 6.696, "beta": 112.91}, "sites": [["Y", "2a", 0, 0, 0], ["Zn", "2c", 0, 0, 0.5], ["Zn", "4e", 0.25, 0.25, 0], ["Zn", "8j", 0.1118, 0.3903, 0.2166], ["Zn", "8j", 0.1665, 0.1789, 0.3538], ["Ga", "2d", 0, 0.5, 0.5]], "relaxed_in": "r²SCAN", "before_relaxation": {"source": "a calculated one from the Alexandria database", "space_group": "C2/m", "cell": {"a": 5.262, "b": 12.57, "c": 6.799, "beta": 112.61}, "sites": [["Y", "2a", 0, 0, 0], ["Zn", "2c", 0, 0, 0.5], ["Zn", "4e", 0.25, 0.25, 0], ["Zn", "8j", 0.1127, 0.3911, 0.2147], ["Zn", "8j", 0.1686, 0.1789, 0.3531], ["Ga", "2d", 0, 0.5, 0.5]]}}, "notes_on_the_results": {"notes": ["The relaxed crystal is itself among the listed phases, one from Alexandria.", "No lower state came from starting with parallel spins."]}, "run_times": {"relaxation_and_ground_state": ["The learned potential PET-MAD, first guess at the structure, which DFT may not use (13 atoms): 13 s on 4 vCPUs (AMD EPYC).", "r²SCAN single point, 2 runs (13 atoms): 17 s (48 k-points, spin-polarised) and 17 s (192 k-points, light settings) on 4 vCPUs (AMD EPYC).", "r²SCAN single point, 3 runs (13 atoms): from 7 s (450 k-points) to 10 s (192 k-points, spin-polarised, light settings) on 16 vCPUs (AMD EPYC), summing to 27 s.", "r²SCAN relaxation, 2 runs (13 atoms): 16 s (240 k-points, 5 steps) and 26 s (450 k-points, 4 steps) on 16 vCPUs (AMD EPYC).", "r²SCAN single point with band energies (13 atoms, 240 k-points, bands at 338 k-points): 18 s on 16 vCPUs (AMD EPYC).", "Together these used 26 vCPU-minutes."]}}